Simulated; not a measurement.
{"formula": "Hf4Co3Al16", "space_group": "P4/mmm", "property": "relaxed structure and formation energy", "method": {"name": "r²SCAN", "program": "dft", "known_error": "On alloys and other crystals with few anions or none in our tests, it missed measured formation enthalpies by 0.05 eV per atom and volumes by 1.5% on average. Its competing phases and elements may have used any of our builds. Put on one zero, their energies agreed within 0.13 meV per atom in nine of ten, but about one magnetic run in fifty ended in another state."}, "notes": ["A learned potential took the relaxation's first steps, and DFT finished it. No distortion of lower symmetry was looked for, except any that an order of spins or orbitals brings, so the crystal may be unstable against one.", "The values with spin–orbit coupling rest on a further run, with no atom moved. All the others leave it out.", "The hull is built from a list of measured and predicted phases of these elements, in the same method. Most of those were relaxed by a learned potential and then loosely by DFT, which in a few left the potential's cell as it was.", "In our tests the cohesive energies of 22 transition metals missed by 0.4 eV per atom on average, and a compound carries its elements' errors in proportion.", "The states at the Fermi level are averaged over about 0.1 eV.", "A label such as Co1 counts that element's sites, in the structure's order.", "The formation energy is relative to hcp Hf, ferromagnetic fcc Co (lower in r²SCAN than its usual form) and fcc Al.", "Our list of phases has no other structure of this formula, so none was compared.", "r²SCAN puts the magnetic metals Cr, Fe and Co too low in energy beside many of their compounds, so one that has been made can seem unstable, most of all where that element is among its competing phases. In our tests, the formation energies of CoSb, Co₂P, Zr₂Co, HfCo₂, FeGe, FeSi and Cr₃Si lay about 0.1 to 0.2 eV per atom above measured ones, but those of Pt's alloys with Cr or Fe (CrPt₃, FePt, FePt₃ and Fe₃Pt) lay about as far below."], "values": {"formation_energy_eV_per_atom": -0.395, "energy_above_hull_meV_per_atom": 64, "cohesive_energy_eV_per_atom": 4.62, "band_gap_eV": 0.0, "states_at_fermi_level_per_eV_per_atom": 0.32, "unenhanced_sommerfeld_coefficient_mJ_per_K2_per_mol_of_atoms": 0.76, "density_g_per_cm3": 6.02, "volume_Å3_per_atom": 15.86, "magnetic_order": "none", "formation_energy_with_spin_orbit_eV_per_atom": -0.393, "band_gap_with_spin_orbit_eV": 0.0, "states_at_fermi_level_with_spin_orbit_per_eV_per_atom": 0.32, "dimensions_of_bonding": 3, "is_polar": false, "nearest_neighbours_Å": {"Co–Al": 2.27, "Al–Al": 2.57, "Hf–Al": 2.89}, "neighbours": {"Hf": "12 Al (4 at 2.89, 2 at 2.91 and 6 at 2.92 Å)", "Co1": "6 Al (4 at 2.27 and 2 at 2.29 Å) [octahedron]", "Co2": "8 Al at 2.43 Å [cube]", "Al1 and Al3": "1 Co at 2.27 to 2.29 Å, 4 Al at 2.61 to 2.79 Å and 4 Hf at 2.92 Å", "Al2": "8 Al (4 at 2.79 and 4 at 2.84 Å) and 4 Hf at 2.91 Å [cuboctahedron]", "Al4": "2 Co at 2.43 Å, 7 Al at 2.57 to 2.95 Å and 2 Hf at 2.89 Å"}, "shortest_distances_of_other_pairs_Å": {"Hf–Co": 3.32}, "lowest_mixture_of_other_formulas": [{"formula": "Co2Al5", "space_group": "P6_3/mmc", "share_of_atoms": 0.457, "formation_energy_eV_per_atom": -0.408, "structure_is_from": "the Materials Project"}, {"formula": "HfAl2", "space_group": "P6_3/mmc", "share_of_atoms": 0.457, "formation_energy_eV_per_atom": -0.512, "structure_is_from": "the Materials Project"}, {"formula": "HfAl3", "space_group": "I4/mmm", "share_of_atoms": 0.087, "formation_energy_eV_per_atom": -0.439, "structure_is_from": "the Materials Project"}], "energy_above_that_mixture_meV_per_atom": 64}, "structure": {"cell": {"a": 5.827, "c": 10.742}, "sites": [["Hf", "4i", 0, 0.5, 0.1914], ["Co", "1a", 0, 0, 0], ["Co", "2e", 0, 0.5, 0.5], ["Al", "2g", 0, 0, 0.2136], ["Al", "2h", 0.5, 0.5, 0.195], ["Al", "4j", 0.2758, 0.2758, 0], ["Al", "8r", 0.2534, 0.2534, 0.3802]], "relaxed_in": "r²SCAN", "before_relaxation": {"source": "a calculated one from the Alexandria database", "space_group": "P4/mmm", "cell": {"a": 5.872, "c": 10.794}, "sites": [["Hf", "4i", 0, 0.5, 0.1916], ["Co", "1a", 0, 0, 0], ["Co", "2e", 0, 0.5, 0.5], ["Al", "2g", 0, 0, 0.2143], ["Al", "2h", 0.5, 0.5, 0.1954], ["Al", "4j", 0.2761, 0.2761, 0], ["Al", "8r", 0.2536, 0.2536, 0.3797]]}}, "notes_on_the_results": {"notes": ["No lower state came from starting with parallel or opposed spins."]}, "run_times": {"relaxation_and_ground_state": ["The learned potential PET-OMat, first guess at the structure, which DFT may not use (23 atoms): 7 s on 4 vCPUs (AMD EPYC).", "r²SCAN single point, 3 runs (23 atoms): from 18 s (100 k-points, light settings) to 29 s (36 k-points, spin-polarised) on 4 vCPUs (Intel Xeon), summing to 70 s.", "r²SCAN single point, 9 runs: from 7 s (23 atoms, 100 k-points, spin-polarised, light settings) to 77 s (46 atoms, 50 k-points, spin-polarised, light settings) on 16 vCPUs, summing to 4.6 min.", "r²SCAN relaxation, 2 runs (23 atoms): 7 s (100 k-points, 5 steps) and 27 s (294 k-points, 3 steps) on 16 vCPUs.", "r²SCAN single point with band energies (23 atoms, 128 k-points, bands at 72 k-points): 10 s on 16 vCPUs (AMD EPYC).", "r²SCAN single point with density of states (23 atoms, 75 k-points, 600-point k-mesh for the density of states): 24 s on 16 vCPUs (Intel Xeon).", "r²SCAN+SOC single point with density of states (23 atoms, 75 k-points, 600-point k-mesh for the density of states): 78 s on 16 vCPUs (Intel Xeon).", "Together these used 2.0 vCPU-hours."]}}